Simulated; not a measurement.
{"formula": "Ca2Ge", "space_group": "Fm-3m", "property": "point defect", "of": {"defect": "Li on Ca's site"}, "method": {"name": "HSE06 supercell at one k-point, with the atoms held where r²SCAN left them after a search in PBEsol, and corrected for its size", "program": "VASP 6.6.1, with our DFT code for the band gap and the permittivities, and pydefect 0.10.1 for the correction"}, "notes": ["Charges from +1 to −1 were calculated, in a supercell of 48 atoms whose images lie 12.4 Å apart. There, at one mean-value k-point, away from Γ, VASP relaxed eight defect structures with PBEsol, and then, with r²SCAN, the best at each charge that the defect held. A relaxation stops, often at its first step in the second functional, once it is predicted to gain under 4 meV more in the first or 8 meV in the second, and that gain is counted. One that runs out of steps may have up to 50 meV left. The size correction (after Kumagai and Oba) uses a static permittivity of 15.9.", "Only the nearest neighbours are listed, so longer bonds may be left out."], "caution": "Some of these results are doubtful; see the notes after them.", "structure": {"cell": {"a": 7.172}, "sites": [["Ca", "8c", 0.25, 0.25, 0.25], ["Ge", "4a", 0, 0, 0]], "relaxed_in": "r²SCAN", "starting_structure": "a calculated one from the Materials Project"}, "values": {"host_band_gap_eV": 1.03, "stable_charges": [0, -1], "further_charges_may_be_stable": true, "transition_levels": [{"charges": "0/-1", "above_valence_band_eV": null, "below_conduction_band_eV": null}]}, "ground_state": {"method": "r²SCAN", "program": "our DFT code", "energy_above_hull_meV_per_atom": 0, "magnetic_order": "none"}, "notes_on_the_results": {"notes": ["VASP then ran HSE06 on three of the defect's structures and on the perfect cell, with the atoms held. Those are the states that were stable in r²SCAN or might become so, and the hybrid hasn't tested any other charge. The valence-band top is the perfect cell's highest level, moved by r²SCAN's step from its k-point to the true top, and the gap of 1.0 eV is HSE06's by our DFT code.", "As the Fermi level rises through the gap, the defect's charge goes from 0 to −1. (0/−1) isn't settled: at a charge of 0, the study in r²SCAN, with self-interaction taken out, traps its hole, and the hybrid binds it less than that study does, and by under 0.6 eV if at all, on a structure from that study. It isn't known whether the defect can turn positive.", "Counting from the valence-band top, the study from r²SCAN's energies, in the same gap, has (0/−1) at 0.36 eV.", "At a charge of −1, it has 4 Ge at 3.13 to 3.16 Å and 6 Ca at 3.44 Å, where Ca had 4 Ge at 3.11 Å and 6 Ca at 3.59 Å.", "These further numbers aren't settled. A state at a charge of 0 isn't counted, since a carrier is bound less than in r²SCAN with its self-interaction taken out. If it is counted, then by HSE06's own states, at 0 and −1, (0/−1) lies 0.27 eV above the valence-band top. At a charge of 0 another structure lies 0.02 eV lower, but there a carrier has a wide orbital, which in so small a cell gains too much by exchange with itself.", "The remaining notes are on the crystal's structure and ground state.", "At its size, the gap in r²SCAN is typically 20 to 40% too narrow, by our tests, and can be under half the real one."], "on_the_method": {"known_error": "Only two deep acceptors' levels were checked, which were 0.06 and 0.13 eV deeper than measured."}}, "run_times": {"this_property": ["Our DFT code, r²SCAN single point (3 atoms, 5×5×5 k-mesh): 4 s on 4 vCPUs (Intel Xeon).", "Our DFT code, HSE06 single point with band energies (3 atoms, 6×6×6 k-mesh, bands at 2 k-points): 12 s on 16 vCPUs (Intel Xeon).", "Our DFT code, r²SCAN single point with band energies (3 atoms, 6×6×6 k-mesh, bands at 4 k-points): 5 s on 4 vCPUs (Intel Xeon).", "Our DFT code, r²SCAN DFPT Γ-point phonons, permittivity and Born charges with their ground state (3 atoms, 6×6×6 k-mesh, further k-points of its own for the field's response): 25 s on 4 vCPUs (Intel Xeon).", "pydefect, finite-size charge corrections, 11 runs: 2 to 4 s each on 4 vCPUs, summing to 24 s.", "Its runs, timed or not, include those on the perfect crystal, and the semilocal search for the defect's structures."]}}